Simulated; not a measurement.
{"film": "Ru", "face": "Ru(0001)", "precursor": "RuOF4", "co_reactants": ["SiH(CH3)3"], "about": "A calculated cycle of thermal atomic layer deposition (ALD), in growth on one face of the film itself, so it says nothing of nucleation on another material. Its values are calculated, and use a measurement only where they say so. The precursor and the process may never have been tried, and volatility wasn't calculated. * marks an adsorbed species, (g) a gas and (s) a solid. Formulas show which atoms are joined, and no multiple bonds.", "caveat": "In rev-vdW-DF2's tests of this slab with Cl, CO and an adatom, a finer k-mesh than the energies' moved an energy of adsorption by up to 0.01 eV (0.5%), a wider cell (where the site was the same) by 0.01 eV (0.6%), and more held layers by 0.07 eV (3.3%), where the percentages are of those energies' mean size.", "series": ["Thermal ALD on Ru(0001) with SiH(CH3)3, in which the metal's precursor changes", "Thermal ALD on Ru(0001) from RuOF4, in which the co-reactant changes", "Thermal ALD from RuOF4 and SiH(CH3)3, in which the film or its face changes"], "conditions": "RuOF4 at 10 Pa for 2 s, then SiH(CH3)3 at 100 Pa for 10 s, each followed by 5 s in vacuum.", "method": {"slab": "The slab was cut from the crystal at rev-vdW-DF2's lattice (a = 2.711, c = 4.276 Å), and is 6.4 Å thick, with its lowest 50% of atoms held.", "dft": "Plane-wave PAW DFT in our DFT code. Each adsorbed fragment and each step was calculated alone on a slab about 11 to 14 Å wide. Learned potentials proposed poses and paths, and rev-vdW-DF2 gave the structures and the adsorbates' harmonic vibrations. r²SCAN+rVV10, optB88-vdW and RPBE are single points on those. optB88-vdW is close kin to rev-vdW-DF2, so their agreement shows little. RPBE has no dispersion, and can leave a molecule unbound on those structures, which acts as a false barrier to its landing, so its kinetics means little for bulky precursors.", "network": "The steps were listed by rule: the loss of each ligand, the scissions of small fragments, chosen transfers of H and of ligands, and the ways to volatile products. A step outside that list may be faster. A metal complex or silane that any of our cycles doses is taken only in the pose in which it lands, even where a step makes it on the face. Some have a form that is lower by 0.2 to about 2 eV, so such a step can be far too slow. No step here joins C* to C2*, which can matter. ", "rates": "Harmonic transition-state theory, on the adsorbates' own modes less a saddle's lowest, with those under 50 cm⁻¹ raised to that, and ideal gases with their full entropy. There's no tunnelling, and equivalent paths count once. Diffusion and a molecule's landing in its adsorbed state are assumed to have no barrier. An atom joins or leaves a solid, with no barrier, as a bare adatom. On a flat face a lone one usually lies well above the solid, so the last ligand may leave more easily at a real step or island. A metal atom can also do so with one of the face's O, as at a kink, and in a further run with one halogen. Either can give etching, which may or may not be real. Where DFT's layers of a compound film's own elements, or of Al or Zn, gather into islands, atoms also pass straight between those and the solids, which can speed etching as well as growth, though a step's values are a lone adatom's. Other atoms first have to leave theirs.", "simulation": "Our own mean-field rate equations, with 15 sites a nm² and nothing fitted to measurements, ran from the clean face for up to 100 cycles. Residues can go on building up for thousands, so even a growth that isn't marked as still changing may later fall, or stop. By-products never return, one with a metal, Si or B but no C or H leaves no faster than its vapour pressure in that functional allows (where it isn't also a reactant, and the calculated solids and 100 Pa of O2 can make it up; RPBE's is often many powers of ten above the others', and can give false etching), and the face keeps its structure. In a cycle, residues stay on top and block the face, and a solid that their chemical potentials favour is only noted. The precursor was also run by itself, on the steps that all its cycles on this face share, and once more with its metal's carbides, nitrides, oxides and phosphides free to grow and one atomic layer of the film within reach. Any carbon of its own can also become graphite, with no barrier, in a third such run, and in no other. In those three its own O, and its N except on a nitride, are crowded as its other fragments are. No other solid has a surface of its own, so the model can miss the growth of an oxide that ends a real window. The cycles ended sooner only where they repeated exactly, or were very slow to integrate. Any others are marked as still changing if their deposit varied by over 5% plus 0.005 atoms a nm² in the last 30, unless they swing. A swing's mean can depend on the time steps. Si or B that nothing takes up stays adsorbed, so its dose limits itself by assumption. Bare foreign adatoms that are under 1e-20 a site name no solid, unless the face also holds islands of them, or bare carbon chains. A gas whose solids weren't calculated is assumed to have another halide's vapour pressure: RuF3 takes RhF3's, RuF4 takes RhF4's, RuOF3 takes MoOF3's, RuOF2 takes MoOF2's and RuOF takes MoOF's. In rev-vdW-DF2 at 300 °C, 37 pairs of one metal's like chlorides, bromides and iodides, of which at least one was under 100 Pa, differed by a mean 0.8 powers of ten (6% of the free energy of vaporisation), and Mo's and Rh's fluorides by up to 4.", "crowding": "A fragment's binding weakens as in DFT's layers of it, or of one with the same two or more atoms other than H, and steeply beyond the densest, which a small cell can make too sharp for a large ligand. Any other, and NH3, is raised by the layer's spreading pressure times its van der Waals footprint, and if it's volatile by at most its binding. Any attraction in DFT's layers is left out, unless single atoms gather into islands. A gas with a calculated vapour pressure counts as volatile above 1e-4 Pa, a sharp switch that can itself start or stop the growth. Only this cycle's own layers lend their curves, so another cycle on this face may crowd the same fragment differently. A molecule that may lie on top of the layer takes almost no room, so one that evaporates slowly can pile up past a layer. A metal complex's saddle is raised as its reactants are, and any other by the mean of its two sides. There are no hydrogen bonds between unlike species, so NH3 and H2O are hindered too much. In 5678 of our rev-vdW-DF2 calculations of a fragment or a saddle in a layer of another, made after this rule was chosen, the mean rise was 0.52 eV, and 0.80 eV by this rule, whose mean error was 0.50 eV (77% of the rises' mean size). 40% of those layers were of O, CO, Cl or F, and 75% on pure metals. A full layer can jam, since a step's products need their whole size in it, which can give a false lack of growth. Growth can be very sensitive to those sizes: making one residue 7% smaller cut one cycle's a hundredfold, and giving fragments that differ only in H their own sizes, in place of one, moved some onsets by over 200 K, in several functionals alike. The model also assumes that H crowds only H, that bare metal atoms crowd only each other, that a co-reactant's own O, N, halogen, Si, B, Al or Zn species crowd only each other (but for O beside a halide or oxide precursor), and that all the rest crowd each other. In DFT's layers those groups do crowd each other. The assumption stands in for a real layer's defects and for reactions on top of it, so the groups' amounts can add up to more than a real face holds. One further run has a single group."}, "checks_against_measurements": ["This model missed our pass mark against published processes (70% of each outcome right, and temperatures within 50 K, better than guessing their median and 75% in order). So did an earlier version, whose cases guided its changes. It ran at its own doses, on flat faces, and is fitted to no case, but wasn't built blind to any. Growth counted, self-limited or not, at any temperature that the paper tried, unless one foreign solid stayed favoured. The figures are rev-vdW-DF2's. Its new cases are too few for a pass. Of 6 processes that grew the metal, it grew it in 3, but all of those are just old cases with one more dose. In 6 that grew an oxide or a nitride, it grew no metal, but nothing else either. For 7 precursors, its temperatures of decomposition were a mean 219 K from the published ones (42% of the absolute temperature; +162 K with its sign), or 120 K (23%; +40 K) if their carbon can become graphite, against 85 K for guessing their median. Many of the published ones are only upper bounds, and one is disputed. On the old cases, which are no test of the changes, it grew the metal in 19 of the 24 that did (RPBE in 4, and rev-vdW-DF2 in 2 if every adsorbate crowds every other), and wrongly in 3 of the 11 that didn't. It was off by 78 K (16%; +58 K) in 18 lowest reported temperatures of growth, against 47 K for guessing, and by 267 K (50%; +255 K) in 8 of decomposition, or 126 K (24%; +37 K) with graphite, against 86 K. Temperatures outside 50 to 650 °C count as those ends, and without graphite 9 of the 15 precursors didn't decompose below 650 °C. Most of the processes that grew the metal burn the ligands of Ru, Rh or Ir, and none confirms the model's growth from a chloride, or of a silicide or an aluminide.", "Against the tabulated enthalpies of 26 whole reactions of 12 precursors (halides, carbonyls and RuO₄), for each molecule of precursor, the mean absolute error was 1.57 eV (47% of the mean size) in rev-vdW-DF2, 1.59 (47%) in r²SCAN+rVV10, 1.94 (57%) in optB88-vdW and 1.76 (52%) in RPBE. Every one was too far uphill in every method, so the methods' spread doesn't show this error. VASP repeated three of them in all but RPBE, and was a further 0.05 to 0.36 eV uphill (2% to 13% of the error). In rev-vdW-DF2, 93 differences between them of over 0.3 eV (5.1 on average) were 15% off, and 95% had the right sign. So rev-vdW-DF2 missed our pass mark (0.5 eV and 15%). For 3 that burn two precursors' ligands, the mean absolute error was 5.53 eV (8.9% of the mean size) in rev-vdW-DF2, 4.46 (7.1%) in r²SCAN+rVV10, 5.67 (9.1%) in optB88-vdW and 4.88 (7.8%) in RPBE. So rev-vdW-DF2 missed our pass mark (the same).", "Against 15 barriers of small molecules on Ru, Rh, Ir and NiAl, derived from measurements (three are those of functionals that match molecular beams, one of them RPBE), the mean absolute error was 0.41 eV (46% of the mean size) in rev-vdW-DF2, 0.50 (55%) in r²SCAN+rVV10, 0.35 (39%) in optB88-vdW and 0.16 (18%) in RPBE. On average rev-vdW-DF2 put the 7 from the gas 0.56 eV (77%) too low, the 5 splittings on the surface 0.29 eV (31%) too low and the 3 recombinations 0.28 eV (22%) too high. In rev-vdW-DF2, 29 differences between them of over 0.2 eV (0.87 on average) were 58% off, and 86% had the right sign. So rev-vdW-DF2 missed our pass mark (0.2 eV and 25%, with differences under 50% off and 85% right in sign). RPBE met it. Trends between faces are barely tested. No measured case had a halogen, a precursor or a large ligand, or was on Mo or a silicide.", "Against 9 binding energies of H, O and small molecules on Ru, Rh and Ir, derived from measurements, the mean absolute error was 0.33 eV (29% of the mean size) in rev-vdW-DF2, 0.49 (43%) in r²SCAN+rVV10, 0.33 (29%) in optB88-vdW and 0.29 (25%) in RPBE. In rev-vdW-DF2, all of them were too strong. RPBE's error is mostly that of NH₃ and two alkanes, which it binds too weakly or not at all. In rev-vdW-DF2, 7 differences between them of over 0.2 eV (0.61 on average) were 25% off, and 100% had the right sign. So rev-vdW-DF2 missed our pass mark (0.2 eV and 25%, with differences under 50% off and 85% right in sign). Trends between faces are barely tested. No measured case had a halogen, a precursor or a large ligand, or was on Mo or a compound."], "this_network": {"fragments": 99, "steps": {"with a saddle": 156, "with no saddle on their lowest proposed path": 11, "with an estimated top": 8, "dropped, since a fragment of theirs falls apart by itself": 3, "left out for want of a value": 1}, "layers": 15, "left_out": ["RuOF4* + H* → RuOF3* + HF*"]}, "how_steps_are_given": "Each functional's list is the reaction energy and the barrier (electronic, in eV), and log10 of the rate constant per second at 200, 300 and 400 °C. All are for the bare face, and count from reactants that lie apart, so crowding changes them. A rate is the constant times each reactant's coverage, and a landing's is for one site at its dose's pressure. The bonds and the prefactor are rev-vdW-DF2's, and the prefactor goes with the electronic barrier at 300 °C. The lists of fastest steps rank only scissions, chosen transfers and desorption, and not additions or most other reverse steps, which may be faster.", "cycle": {"simulation": "rev-vdW-DF2's at 400 °C", "outcome": "self-limited growth", "its last cycle's balance for each Ru atom, to two figures, without traces but with side reactions, which an endless supply of gas can make huge": "3.8 RuOF4(g) + 1.3 SiH(CH3)3(g) → Ru(s) + 1.4 RuF4(g) + 1.4 RuOF3(g) + 0.16 SiF(CH3)3(g) + 0.87 SiF4(g) + 0.55 CF2O(g) + 0.25 SiF2(g) + 0.072 CO2(g) + 0.14 C2H2(g) + 1.7 CO(g) + 4.3 H2(g) + 0.79 CH3(g) + 0.15 HF(g)", "doubt": "For its gases to leave at 400 °C, the model's crowding has to weaken their binding: RuOF3's by at least 1.8 eV and RuF4's by at least 1.4 eV. On a real face they may stay, or react in another way.", "route": "One closed route along that cycle's net flows, for one unit of Ru. Others run beside it, so its net reaction needn't be the balance.", "net": {"reaction": "RuOF4(g) + 3/4 SiH(CH3)3(g) → Ru(s) + 3/4 SiF4(g) + 1/2 CF2O(g) + 1/2 CO(g) + 15/8 H2(g) + 5/4 CH3(g)", "electronic energy, and free energy at 200, 300 and 400 °C with each gas at 1 bar, in eV": {"rev-vdW-DF2": [-3.27, -5.58, -5.97, -6.36], "r²SCAN+rVV10": [-3.61, -5.91, -6.3, -6.7], "optB88-vdW": [-3.22, -5.53, -5.92, -6.31], "RPBE": [-2.98, -5.28, -5.68, -6.07]}, "agreement": "The functionals agree on the sign at 300 °C, where they differ by up to 0.62 eV, or 10% of its mean size.", "by_other_methods": {"about": "Enthalpy at 298 K, partly from measurement. The gases and the solid's free atoms are in each method, in Gaussians, with rev-vdW-DF2's vibrations. The atoms condense by their elements' measured enthalpies of sublimation (CRC Handbook, 2000), and a compound forms from its elements in rev-vdW-DF2. It has no spin–orbit coupling, whose lowering of a heavy atom would put deposition further downhill. No rate or simulation uses it. Against the tabulated enthalpies of 12 reductions of gaseous halides and oxides by H₂, the mean absolute error was 0.46 eV (20% of the mean size) in ωB97M-V, 0.55 (23%) in ωB97M(2) and 0.35 (15%) in CCSD(T). So ωB97M-V missed our pass mark (0.5 eV and 15%). On the 26 reactions by which the slabs' methods were checked, the mean absolute error was 0.72 eV (21% of the mean size) in ωB97M-V, 0.85 (25%) in ωB97M(2) and 0.32 (9.4%) in CCSD(T). On the 3 that burn ligands, the mean absolute error was 1.68 eV (2.7% of the mean size) in ωB97M-V, 1.68 (2.7%) in ωB97M(2) and 0.32 (2.1%) in CCSD(T) (on the 1 that gave a value). No scored case had Rh or Ir.", "enthalpy_at_25_°C_eV": {"CCSD(T)": -5.7, "ωB97M-V": -5.65, "ωB97M(2)": -4.74}}}, "doses": [{"dose": "RuOF4", "sum": "RuOF4(g) + 1/2 C2* + 3/4 Si* → Ru(s) + 3/4 SiF4(g) + 1/2 CF2O(g) + 1/2 CO(g)", "steps": [{"step": "RuOF4(g) → RuOF4*", "rev-vdW-DF2": [-4.61, 0.0, 3.8, 3.7, 3.7], "r²SCAN+rVV10": [-5.4, 0.0, 3.8, 3.7, 3.7], "optB88-vdW": [-4.69, 0.0, 3.8, 3.7, 3.7], "RPBE": [-2.98, 0.0, 3.8, 3.7, 3.7]}, {"step": "RuOF4* → RuOF3* + F*", "rev-vdW-DF2": [-0.41, 0.25, 10.8, 11.2, 11.5], "r²SCAN+rVV10": [-0.43, 0.31, 10.1, 10.7, 11.1], "optB88-vdW": [-0.43, 0.24, 10.8, 11.3, 11.6], "RPBE": [-0.56, 0.14, 11.9, 12.2, 12.4], "bonds_at_the_saddle": "Ru–F 2.35 Å", "log10_prefactor": 13.4}, {"step": "RuOF3* → RuOF2* + F*", "rev-vdW-DF2": [-0.27, 0.34, 9.0, 9.6, 10.0], "r²SCAN+rVV10": [-0.17, 0.49, 7.4, 8.3, 8.9], "optB88-vdW": [-0.21, 0.37, 8.7, 9.4, 9.8], "RPBE": [-0.17, 0.45, 7.8, 8.6, 9.2], "bonds_at_the_saddle": "Ru–F 2.12 Å", "log10_prefactor": 12.6}, {"step": "RuOF2* → RuOF* + F*", "rev-vdW-DF2": [-0.18, 0.21, 10.9, 11.3, 11.6], "r²SCAN+rVV10": [-0.16, 0.29, 10.1, 10.6, 11.0], "optB88-vdW": [-0.19, 0.21, 11.0, 11.4, 11.6], "RPBE": [-0.27, 0.13, 11.8, 12.0, 12.2], "bonds_at_the_saddle": "Ru–F 2.99 Å", "log10_prefactor": 13.2}, {"step": "RuOF* → RuO* + F*", "rev-vdW-DF2": [0.42, 0.83, 4.0, 5.5, 6.6], "r²SCAN+rVV10": [0.41, 0.77, 4.6, 6.0, 7.0], "optB88-vdW": [0.41, 0.82, 4.1, 5.6, 6.7], "RPBE": [0.38, 0.98, 2.4, 4.2, 5.5], "bonds_at_the_saddle": "Ru–F 3.05 Å", "log10_prefactor": 12.8}, {"step": "RuO* → Ru(s) + O*, as at a kink, with no saddle by assumption", "reaction_energy_eV": {"rev-vdW-DF2": -1.85, "r²SCAN+rVV10": -2.03, "optB88-vdW": -1.77, "RPBE": -1.39}}, {"step": "C2* + O* → CCO*", "times": "1/2", "rev-vdW-DF2": [0.15, 2.1, -9.1, -5.2, -2.5], "r²SCAN+rVV10": [0.38, 2.34, -11.6, -7.3, -4.2], "optB88-vdW": [0.06, 2.11, -9.2, -5.3, -2.5], "RPBE": [-0.3, 2.02, -8.3, -4.5, -1.9], "bonds_at_the_saddle": "C–O 1.78 Å", "log10_prefactor": 13.3}, {"step": "CCO* → CO* + C*", "times": "1/2", "rev-vdW-DF2": [-0.63, 0.38, 9.0, 9.6, 10.0], "r²SCAN+rVV10": [-0.81, 0.31, 9.7, 10.2, 10.6], "optB88-vdW": [-0.62, 0.43, 8.4, 9.2, 9.7], "RPBE": [-0.59, 0.44, 8.4, 9.1, 9.6], "bonds_at_the_saddle": "C–C 1.76 Å", "log10_prefactor": 13.0}, {"step": "CO* → CO(g)", "times": "1/2", "rev-vdW-DF2": [2.03, 2.03, -5.3, -1.7, 0.8], "r²SCAN+rVV10": [2.22, 2.22, -7.3, -3.4, -0.6], "optB88-vdW": [1.99, 1.99, -4.8, -1.3, 1.1], "RPBE": [1.65, 1.65, -1.2, 1.7, 3.7], "log10_prefactor": 16.2}, {"step": "Si* + F* → SiF*", "times": "3/4", "rev-vdW-DF2": [-1.26, 0.46, 8.2, 9.0, 9.6], "r²SCAN+rVV10": [-1.24, 0.57, 7.0, 8.0, 8.8], "optB88-vdW": [-1.24, 0.45, 8.2, 9.1, 9.7], "RPBE": [-1.46, 0.41, 8.7, 9.4, 10.0], "bonds_at_the_saddle": "F–Si 2.56 Å", "log10_prefactor": 13.1}, {"step": "SiF* + F* → SiF2*", "times": "3/4", "rev-vdW-DF2": [-0.57, 0.42, 8.4, 9.2, 9.7], "r²SCAN+rVV10": [-0.52, 0.55, 7.0, 8.0, 8.7], "optB88-vdW": [-0.61, 0.4, 8.6, 9.3, 9.9], "RPBE": [-0.71, 0.38, 8.8, 9.5, 10.0], "bonds_at_the_saddle": "F–Si 2.48 Å", "log10_prefactor": 12.8}, {"step": "SiF2* + F* → SiF3*", "times": "3/4", "rev-vdW-DF2": [-0.71, 0.38, 8.5, 9.2, 9.7], "r²SCAN+rVV10": [-0.77, 0.4, 8.3, 9.1, 9.6], "optB88-vdW": [-0.75, 0.37, 8.7, 9.4, 9.8], "RPBE": [-0.73, 0.38, 8.5, 9.3, 9.8], "bonds_at_the_saddle": "Si–F 2.45 Å", "log10_prefactor": 12.6}, {"step": "SiF3* + F* → SiF4*", "times": "3/4", "note": "Its top is the highest of several saddles.", "rev-vdW-DF2": [-0.02, 0.61, 5.7, 6.9, 7.7], "r²SCAN+rVV10": [0.14, 0.67, 5.1, 6.4, 7.3], "optB88-vdW": [-0.09, 0.58, 6.1, 7.2, 8.0], "RPBE": [-0.51, 0.5, 6.9, 7.8, 8.5], "bonds_at_the_saddle": "Si–F 1.67 Å", "log10_prefactor": 12.3}, {"step": "SiF4* → SiF4(g)", "times": "3/4", "rev-vdW-DF2": [0.21, 0.21, 13.0, 13.1, 13.1], "r²SCAN+rVV10": [0.33, 0.33, 11.7, 12.1, 12.4], "optB88-vdW": [0.3, 0.3, 12.2, 12.5, 12.7], "RPBE": [-0.13, 0.0, 13.0, 13.1, 13.1], "log10_prefactor": 14.9}, {"step": "C* + F* → CF*", "times": "1/2", "rev-vdW-DF2": [0.33, 1.3, -1.1, 1.3, 3.0], "r²SCAN+rVV10": [0.53, 1.49, -3.1, -0.3, 1.6], "optB88-vdW": [0.36, 1.32, -1.3, 1.2, 2.9], "RPBE": [0.17, 1.22, -0.2, 2.1, 3.7], "bonds_at_the_saddle": "C–F 1.80 Å", "log10_prefactor": 12.8}, {"step": "CF* + F* → CF2*", "times": "1/2", "rev-vdW-DF2": [1.3, 1.38, -2.1, 0.4, 2.3], "r²SCAN+rVV10": [1.41, 1.51, -3.5, -0.7, 1.3], "optB88-vdW": [1.3, 1.38, -2.1, 0.5, 2.3], "RPBE": [1.23, 1.34, -1.7, 0.8, 2.6], "bonds_at_the_saddle": "F–C 1.75 Å", "log10_prefactor": 12.6}, {"step": "CF2* + O* → CF2O*", "times": "1/2", "rev-vdW-DF2": [0.56, 1.29, -0.7, 1.7, 3.4], "r²SCAN+rVV10": [0.62, 1.42, -2.1, 0.6, 2.5], "optB88-vdW": [0.55, 1.27, -0.4, 1.9, 3.6], "RPBE": [0.44, 1.17, 0.6, 2.8, 4.4], "bonds_at_the_saddle": "O–C 2.00 Å", "log10_prefactor": 13.1}, {"step": "CF2O* → CF2O(g)", "times": "1/2", "rev-vdW-DF2": [0.88, 0.88, 8.1, 9.6, 10.7], "r²SCAN+rVV10": [1.12, 1.12, 5.5, 7.5, 8.9], "optB88-vdW": [0.91, 0.91, 7.7, 9.3, 10.4], "RPBE": [-0.01, 0.0, 13.0, 13.1, 13.1], "log10_prefactor": 17.3}]}, {"dose": "SiH(CH3)3", "sum": "3/4 SiH(CH3)3(g) → 15/8 H2(g) + 5/4 CH3(g) + 1/2 C2* + 3/4 Si*", "steps": [{"step": "SiH(CH3)3(g) → SiH(CH3)3*", "times": "3/4", "rev-vdW-DF2": [-0.42, 0.0, 5.0, 4.9, 4.9], "r²SCAN+rVV10": [-0.57, 0.0, 5.0, 4.9, 4.9], "optB88-vdW": [-0.51, 0.0, 5.0, 4.9, 4.9], "RPBE": [0.35, 0.35, -1.5, -0.7, 0.0]}, {"step": "SiH(CH3)3* → Si(CH3)3* + H*, with no saddle by assumption", "times": "3/4", "note": "Many starts of SiH(CH3)3* fell apart as they relaxed on the learned potential PET-MAD, so the simulation lets it split and rejoin with no saddle, beside any path that has one. DFT didn't test that.", "reaction_energy_eV": {"rev-vdW-DF2": -1.41, "r²SCAN+rVV10": -1.64, "optB88-vdW": -1.14, "RPBE": -0.78}}, {"step": "Si(CH3)3* → Si(CH3)2* + CH3*", "times": "3/4", "rev-vdW-DF2": [-0.53, 0.17, 10.9, 11.2, 11.4], "r²SCAN+rVV10": [-0.56, 0.16, 10.9, 11.2, 11.4], "optB88-vdW": [-0.43, 0.19, 10.6, 11.0, 11.2], "RPBE": [-0.43, 0.22, 10.3, 10.7, 11.0], "bonds_at_the_saddle": "Si–C 2.21 Å", "log10_prefactor": 12.7}, {"step": "Si(CH3)2* → SiCH3* + CH3*", "times": "3/4", "rev-vdW-DF2": [-0.56, 0.18, 10.8, 11.2, 11.4], "r²SCAN+rVV10": [-0.61, 0.17, 10.9, 11.2, 11.4], "optB88-vdW": [-0.45, 0.21, 10.5, 10.9, 11.2], "RPBE": [-0.41, 0.23, 10.2, 10.7, 11.0], "bonds_at_the_saddle": "Si–C 2.28 Å", "log10_prefactor": 12.7}, {"step": "SiCH3* → CH3* + Si*", "times": "3/4", "rev-vdW-DF2": [0.3, 1.11, 1.0, 2.9, 4.3], "r²SCAN+rVV10": [0.28, 1.14, 0.6, 2.6, 4.0], "optB88-vdW": [0.4, 1.15, 0.5, 2.5, 4.0], "RPBE": [0.73, 1.4, -2.1, 0.4, 2.1], "bonds_at_the_saddle": "C–Si 2.36 Å", "log10_prefactor": 12.6}, {"step": "CH3* → CH2* + H*", "rev-vdW-DF2": [-0.19, 0.44, 9.4, 10.0, 10.5], "r²SCAN+rVV10": [-0.24, 0.43, 9.4, 10.0, 10.5], "optB88-vdW": [-0.13, 0.49, 8.8, 9.6, 10.1], "RPBE": [-0.12, 0.48, 8.9, 9.6, 10.1], "bonds_at_the_saddle": "C–H 1.59 Å", "log10_prefactor": 13.8}, {"step": "CH2* → CH* + H*", "rev-vdW-DF2": [-0.59, 0.07, 12.9, 12.9, 13.0], "r²SCAN+rVV10": [-0.65, 0.06, 13.0, 13.0, 13.0], "optB88-vdW": [-0.57, 0.08, 12.7, 12.8, 12.8], "RPBE": [-0.55, 0.07, 12.8, 12.9, 12.9], "bonds_at_the_saddle": "C–H 1.50 Å", "log10_prefactor": 13.5}, {"step": "CH3* → CH3(g)", "times": "5/4", "rev-vdW-DF2": [2.48, 2.48, -9.2, -4.7, -1.6], "r²SCAN+rVV10": [2.46, 2.46, -9.0, -4.5, -1.4], "optB88-vdW": [2.33, 2.33, -7.6, -3.4, -0.5], "RPBE": [1.78, 1.78, -1.7, 1.5, 3.7], "log10_prefactor": 17.1}, {"step": "2 CH* → C2H2*", "times": "1/2", "rev-vdW-DF2": [0.42, 1.22, -0.2, 2.1, 3.7], "r²SCAN+rVV10": [0.53, 1.34, -1.6, 1.0, 2.7], "optB88-vdW": [0.45, 1.23, -0.4, 2.0, 3.6], "RPBE": [0.38, 1.17, 0.3, 2.5, 4.1], "bonds_at_the_saddle": "C–C 2.09 Å", "log10_prefactor": 12.8}, {"step": "C2H2* → CHC* + H*", "times": "1/2", "rev-vdW-DF2": [-0.07, 0.68, 7.3, 8.3, 9.1], "r²SCAN+rVV10": [-0.15, 0.65, 7.6, 8.6, 9.4], "optB88-vdW": [-0.02, 0.73, 6.7, 7.9, 8.8], "RPBE": [-0.01, 0.74, 6.6, 7.8, 8.7], "bonds_at_the_saddle": "C–H 1.59 Å", "log10_prefactor": 14.3}, {"step": "CHC* → C2* + H*", "times": "1/2", "rev-vdW-DF2": [0.48, 1.31, 0.7, 2.9, 4.5], "r²SCAN+rVV10": [0.42, 1.31, 0.7, 2.9, 4.5], "optB88-vdW": [0.52, 1.35, 0.3, 2.6, 4.2], "RPBE": [0.55, 1.37, 0.0, 2.4, 4.0], "bonds_at_the_saddle": "C–H 1.60 Å", "log10_prefactor": 14.4}, {"step": "2 H* → H2*, with no saddle by assumption", "times": "15/8", "note": "Many starts of H2* fell apart as they relaxed on the learned potential PET-MAD, so the simulation lets it split and rejoin with no saddle, beside any path that has one. DFT didn't test that.", "reaction_energy_eV": {"rev-vdW-DF2": 0.71, "r²SCAN+rVV10": 0.77, "optB88-vdW": 0.67, "RPBE": 0.66}}, {"step": "H2* → H2(g)", "times": "15/8", "rev-vdW-DF2": [0.52, 0.52, 9.1, 9.9, 10.5], "r²SCAN+rVV10": [0.69, 0.69, 7.3, 8.5, 9.3], "optB88-vdW": [0.44, 0.44, 9.9, 10.6, 11.1], "RPBE": [0.28, 0.28, 11.6, 12.0, 12.3], "log10_prefactor": 14.5}]}]}, "competing_reactions": {"fastest_steps_of_each_reactant_and_ligand": {"RuOF4*": [{"step": "RuOF4* → RuF4* + O*", "rev-vdW-DF2": [-0.75, 0.06, 12.2, 12.3, 12.3], "r²SCAN+rVV10": [-0.9, 0.02, 12.5, 12.6, 12.6], "optB88-vdW": [-0.83, 0.05, 12.3, 12.4, 12.4], "RPBE": [-0.64, 0.04, 12.3, 12.4, 12.5], "bonds_at_the_saddle": "Ru–O 2.46 Å", "log10_prefactor": 12.8}, {"step": "RuOF4* → RuOF3* + F*", "values": "as above"}, {"step": "RuOF4* + Si(CH3)3* → RuOF3* + SiF(CH3)3*", "note": "Its lowest proposed path had no saddle. Any further barrier is the height of a pose on that path over the lowest one. In DFT further bonds parted beyond its top.", "rev-vdW-DF2": [-0.67, 0.23, 10.6, 11.0, 11.3], "r²SCAN+rVV10": [-0.52, 0.27, 10.1, 10.6, 11.0], "optB88-vdW": [-0.91, 0.18, 11.1, 11.4, 11.7], "RPBE": [-1.5, 0.45, 8.2, 9.1, 9.7], "log10_prefactor": 13.0}, {"step": "RuOF4* → RuOF4(g)", "rev-vdW-DF2": [4.61, 4.61, -31.1, -22.7, -16.8], "r²SCAN+rVV10": [5.4, 5.4, -39.6, -29.7, -22.7], "optB88-vdW": [4.69, 4.69, -32.0, -23.4, -17.4], "RPBE": [2.98, 2.98, -13.8, -8.4, -4.6], "log10_prefactor": 17.8}], "SiH(CH3)3*": [{"step": "SiH(CH3)3* → Si(CH3)3* + H*, with no saddle by assumption", "values": "as above"}, {"step": "SiH(CH3)3* → SiH(CH3)3(g)", "rev-vdW-DF2": [0.42, 0.42, 11.2, 11.8, 12.3], "r²SCAN+rVV10": [0.57, 0.57, 9.6, 10.5, 11.1], "optB88-vdW": [0.51, 0.51, 10.3, 11.1, 11.6], "RPBE": [-0.35, 0.0, 13.0, 13.1, 13.1], "log10_prefactor": 15.6}, {"step": "SiH(CH3)3* → Si(CH3)3* + H*", "rev-vdW-DF2": [-1.41, 0.14, 11.4, 11.7, 11.9], "r²SCAN+rVV10": [-1.64, 0.17, 11.1, 11.4, 11.7], "optB88-vdW": [-1.14, 0.13, 11.6, 11.8, 12.0], "RPBE": [-0.78, 0.0, 12.9, 12.9, 12.9], "bonds_at_the_saddle": "Si–H 1.50 Å", "log10_prefactor": 12.9}]}, "the_precursor_alone": {"about": "One dose and purge of the precursor on the clean face at 400 °C, in rev-vdW-DF2's simulation.", "gases_given_off_less_taken_up_per_nm2": {"RuOF4(g)": -13, "RuF4(g)": 11, "RuOF3(g)": 1.0, "O2(g)": 0.063}, "left_on_each_nm2": {"O*": 12, "F*": 4.1}, "doubt": "For its gases to leave at 400 °C, the model's crowding has to weaken their binding: RuF4's by at least 1.4 eV and RuOF3's by at least 1.8 eV. On a real face they may stay, or react in another way.", "one_of_its_routes": "RuOF4(g) → RuF4(g) + O*", "steps": [{"step": "RuOF4(g) → RuOF4*", "values": "as above"}, {"step": "RuOF4* → RuF4* + O*", "values": "as above"}, {"step": "RuF4* → RuF4(g)", "rev-vdW-DF2": [4.07, 4.07, -24.4, -17.0, -11.8], "r²SCAN+rVV10": [4.28, 4.28, -26.6, -18.8, -13.4], "optB88-vdW": [4.19, 4.19, -25.6, -18.0, -12.7], "RPBE": [2.42, 2.42, -6.8, -2.5, 0.6], "log10_prefactor": 18.8}]}, "by_thermodynamics": {"about": "Each reactant's most favourable overall reaction by itself or with the film, whatever its rate, among the calculated solids and this network's gases, by rev-vdW-DF2's free energy at 300 °C.", "RuOF4": {"reaction": "1/2 Ru(s) + RuOF4(g) → 1/2 RuO2(s) + RuF4(g)", "electronic energy, and free energy at 200, 300 and 400 °C with each gas at 1 bar, in eV": {"rev-vdW-DF2": [0.01, -0.09, -0.11, -0.13], "r²SCAN+rVV10": [-0.68, -0.78, -0.8, -0.82], "optB88-vdW": [-0.16, -0.26, -0.28, -0.3], "RPBE": [0.09, -0.01, -0.03, -0.05]}, "agreement": "The functionals agree on the sign at 300 °C, where they differ by up to 0.77 eV, or 252% of its mean size."}, "SiH(CH3)3": {"reaction": "Ru(s) + SiH(CH3)3(g) → RuSi(s) + 1/2 C(s) + 5/2 CH4(g)", "electronic energy, and free energy at 200, 300 and 400 °C with each gas at 1 bar, in eV": {"rev-vdW-DF2": [-1.58, -2.31, -2.47, -2.61], "r²SCAN+rVV10": [-1.66, -2.39, -2.54, -2.69], "optB88-vdW": [-1.34, -2.07, -2.23, -2.37], "RPBE": [-1.55, -2.28, -2.44, -2.58]}, "agreement": "The functionals agree on the sign at 300 °C, where they differ by up to 0.31 eV, or 13% of its mean size."}}, "decomposition_in_the_gas": {"method": "Single points in Gaussian bases in our DFT code, on PBE0-D3(BJ) structures, for the single steps that a search with the learned potential OrbMol-v2 found likeliest. Saddles have transition-state theory's rates, and bonds that break without one a ceiling, from rejoining at every collision. The rates are for 10 Pa of the vapour in 100 Pa of N2, and are forward ones alone, so less is lost where the products rejoin. Surfaces, chains and routes of several steps aren't counted, and can be far faster. Against 5 measured rates of silanes' and aluminium alkyls' eliminations at high pressure, the rates were off by a mean factor of 18.1 in ωB97M-V, 19.8 in PBE0-D3(BJ) and 86.0 in r²SCAN-D4. As free-energy barriers, in ωB97M-V, 8 differences between them of over 0.2 eV (0.68 on average) were 29% off, and 100% had the right sign. So ωB97M-V missed our pass mark (tenfold, with differences under 50% off and 85% right in sign). No transition metal's rate was checked, nor the slowing at low pressure. These rates aren't in the simulation.", "RuOF4": {"fastest_at_400_°C": "RuOF4 → RuOF3 + F", "log10 of a ceiling on the calculated channels' forward rate per second at 200, 300 and 400 °C": {"ωB97M-V": [-12.8, -8.1, -4.8], "PBE0-D3(BJ)": [-13.3, -8.5, -5.2], "r²SCAN-D4": [-17.9, -12.1, -8.2], "ωB97M(2)": [-15.1, -9.9, -6.4], "CCSD(T)": [-14.0, -9.0, -5.7]}}, "SiH(CH3)3": {"fastest_at_400_°C": "SiH(CH3)3 → Si(CH3)2 + CH4", "log10 of the calculated channels' forward rate per second at 200, 300 and 400 °C": {"ωB97M-V": [-21.5, -15.3, -10.8], "PBE0-D3(BJ)": [-20.0, -14.0, -9.5], "r²SCAN-D4": [-19.3, -13.0, -8.4], "ωB97M(2)": [-22.0, -15.7, -11.0], "CCSD(T)": [-21.1, -14.9, -10.3]}}}}, "simulated_growth": {"about": "Simulated every 25 °C. Growth is the metal's atoms a nm² in the last cycle, and counts from 0.15. It's unlimited, as in chemical vapour deposition, if it's over 30 or if a dose of the precursor by itself still deposits over a quarter as much after 200 to 1,900 s of it, on the shared steps, which lack any traps or routes that this cycle's add. That deposit may then still be changing, by tenfold or more. What one reactant deposits otherwise is named at about that share, and etching is a net loss of the metal. Such rates assume an endless supply of gas. Self-limited growth needn't be saturated, since the cycle may clear the residues that stop a reactant by itself. A window is where growth is self-limited, the metal's share of the deposit is within 9 at.% of the film's, the precursor doesn't go on depositing with its residues, and no foreign solid is named. One is named only if it's favoured at the end of every dose (in unlimited growth, of the precursor's), among the elements and the incomplete set of compounds, nearly all binary, that were calculated. The face also has to hold over one atom a nm² of each of its foreign elements, even if only in whole ligands, so a solid may be favoured within a window too. Of several, the one that gains most for each of its atoms is named, though another may be more stable. Where the cycles swing, and no solid passes that test in all of them, one that passes it in over half of them is named. All four functionals put every checked deposition from a halide, a carbonyl or RuO4 too far uphill, by about half of its enthalpy's mean size, so a lack of growth, or etching, may be false even where they agree.", "doubt": "RuF4 (which is assumed to be as volatile as RhF4) or RuOF3 (which is assumed to be as volatile as MoOF3) or SiO leaves as fast as its vapour pressure in the model allows at 100 to 125 and 550 °C in rev-vdW-DF2; 175 to 200 °C in r²SCAN+rVV10; 150 to 175 and 550 °C in optB88-vdW; 425 °C in RPBE. That rate is an upper bound, and the pressure can be several powers of ten off, so any etching, onset or end of growth there is unsure. At 400 °C in r²SCAN+rVV10; 175 °C in optB88-vdW the cycles don't settle, but swing, and their mean is given. Such swings need the model's uniform layer, and may not be real. Whether rev-vdW-DF2 has a window rests on which adsorbates are assumed to crowd each other.", "rev-vdW-DF2": {"outcomes": {"50 to 225 °C": "no growth of Ru, with solid C favoured", "250 to 300 °C": "no growth of Ru, with solid SiO2 favoured", "325 °C": "self-limited growth, with solid C favoured", "350 to 375 °C": "self-limited growth, with solid SiO2 favoured", "400 to 650 °C": "self-limited growth"}, "°C": [100, 150, 200, 250, 300, 350, 400], "Ru in a cycle": [0, 0, 0, 0, 0, 5.8, 9.7], "Ru from the precursor alone": [0, 0, 0, 0, 0, 0, 0], "at_300_°C_where_the_cycles_give_no_growth": {"left_on_each_nm2": {"O*": 16, "SiOH*": 6.6}}}, "r²SCAN+rVV10": {"outcomes": {"50 °C": "no growth of Ru, with solid SiO2 favoured", "75 to 150 °C": "no growth of Ru, with solid C favoured", "175 °C": "self-limited growth, with solid SiO2 favoured", "200 to 225 °C": "no growth of Ru, with solid C favoured", "250 to 375 °C": "no growth of Ru, with solid SiO2 favoured", "400 to 450 °C": "self-limited growth, with solid C favoured", "475 to 650 °C": "self-limited growth"}, "°C": [100, 150, 200, 250, 300, 350, 400], "Ru in a cycle": [0, 0.034, 0, 0, 0, 0], "Ru from the precursor alone": [0, 0, 0, 0, 0, 0, 0], "still_changing_in_the_last_cycle": "200 °C", "earlier_cycles_that_did_grow_where_the_last_doesn't,_if_ten_or_more": {"200 °C": 73}, "where_the_layer_swings_from_cycle_to_cycle_so_that_the_last_ones'_mean_is_given": "400 and 450 °C", "at_150_°C_where_the_cycles_give_no_growth": {"most_limiting_step": "RuOF* → RuO* + F*, in the dose and purge of SiH(CH3)3. Its barrier on the bare face is 0.77 eV. Made ten times faster both ways, it raises the growth a few cycles later from 0.033 to 0.24, the most of 16 tried that pile up no residue. Over the last 20 of 200 more cycles the mean growth is 0.28 with that haste, and 0.031 without."}}, "optB88-vdW": {"outcomes": {"50 °C": "no growth of Ru, with solid RuO2 favoured", "75 to 150 °C": "no growth of Ru, with solid C favoured", "175 °C": "self-limited growth, with solid C favoured", "200 °C": "no growth of Ru, with solid C favoured", "225 to 300 °C": "no growth of Ru, with solid SiO2 favoured", "325 to 375 °C": "self-limited growth, with solid C favoured", "400 to 425 °C": "self-limited growth, with solid SiO2 favoured", "450 to 650 °C": "self-limited growth"}, "°C": [100, 150, 200, 250, 300, 350, 400], "Ru in a cycle": [0, 0.057, 0, 0, 0, 8.4], "Ru from the precursor alone": [0, 0, 0, 0, 0, 0, 0], "still_changing_in_the_last_cycle": "150 °C", "earlier_cycles_that_did_grow_where_the_last_doesn't,_if_ten_or_more": {"125 °C": 17, "150 °C": 12, "300 °C": 10}, "where_the_layer_swings_from_cycle_to_cycle_so_that_the_last_ones'_mean_is_given": "175 °C", "at_150_°C_where_the_cycles_give_no_growth": {"left_on_each_nm2": {"O*": 8.8, "SiCH3*": 1.8, "RuOF*": 1.6, "SiF2CH3*": 1.3}}}, "RPBE": {"outcomes": {"50 to 150 °C": "no growth of Ru, with solid RuO2 favoured", "175 to 250 °C": "no growth of Ru, with solid C favoured", "275 °C": "no growth of Ru, with solid SiO2 favoured", "300 °C": "self-limited growth, with solid C favoured", "325 °C": "self-limited growth", "350 to 375 °C": "self-limited growth, with solid SiO2 favoured", "400 to 425 °C": "self-limited growth", "450 to 650 °C": "etching"}, "°C": [100, 150, 200, 250, 300, 350, 400], "Ru in a cycle": [0, 0, 0, 0, 1.7, 1.6], "Ru from the precursor alone": [0, 0, 0, 0, 0, -0.017, -1.6], "still_changing_in_the_last_cycle": "275 and 325 to 350 °C", "at_275_°C_where_the_cycles_give_no_growth": {"left_on_each_nm2": {"O*": 9.9, "SiOH*": 6.4, "SiCH3*": 0.17}}}, "rev-vdW-DF2, if every adsorbate crowds every other": {"50 to 425 °C": "no growth of Ru, with solid RuO2 favoured", "450 to 575 °C": "no growth of Ru", "600 to 650 °C": "self-limited growth"}, "rev-vdW-DF2, if a metal atom can join or leave the film with one halogen, as at a kink": {"50 to 200 °C": "no growth of Ru, with solid C favoured", "225 to 300 °C": "no growth of Ru, with solid SiO2 favoured", "325 °C": "self-limited growth, with solid C favoured", "350 to 375 °C": "self-limited growth, with solid SiO2 favoured", "400 to 525 °C": "self-limited growth", "550 to 650 °C": "etching"}}, "one_simulated_cycle": {"about": "Cycle 17 of rev-vdW-DF2's simulation at 400 °C, on each nm². Only the largest amounts are given.", "doses": [{"dose": "RuOF4", "gases_given_off_less_taken_up": {"RuOF4(g)": -37, "RuOF3(g)": 14, "RuF4(g)": 14, "SiF4(g)": 8.4, "CF2O(g)": 5.3, "CO(g)": 4.5, "SiF2(g)": 2.5}, "left_after_its_purge": {"O*": 13, "F*": 2.8, "SiOH*": 0.91}}, {"dose": "SiH(CH3)3", "gases_given_off_less_taken_up": {"H2(g)": 42, "SiH(CH3)3(g)": -12, "CO(g)": 12, "CH3(g)": 7.7, "SiF(CH3)3(g)": 1.5, "C2H2(g)": 1.3, "HF(g)": 1.2}, "left_after_its_purge": {"Si*": 11, "C2*": 4.1, "C*": 1.5, "SiOH*": 1.0, "CHC*": 0.15, "CH*": 0.08}}]}, "simulated_window_up_to_400_°C": {"rev-vdW-DF2": "400 °C", "r²SCAN+rVV10": "none", "optB88-vdW": "none", "RPBE": "325 and 400 °C", "agreement": "The functionals disagree on whether there is one.", "rev-vdW-DF2, if every adsorbate crowds every other": "none", "rev-vdW-DF2, if the steps whose tops weren't found have no barrier": "400 °C", "rev-vdW-DF2, if a metal atom can join or leave the film with one halogen, as at a kink": "400 °C", "caveat": "Within rev-vdW-DF2's window, a long dose of the precursor by itself favours solid RuO2. It might go on decomposing on that solid, which the model can't show, so a real window may end far lower.", "solids_within_a_cycle": "At 400 °C rev-vdW-DF2 favours solid RuO2 after RuOF4, by 0.36 eV an atom; and C after SiH(CH3)3, by 0.85 eV an atom. The model keeps such atoms on top, for another dose to remove, so a real film may be less pure, or that solid.", "self-limited growth, without the window's other conditions": {"rev-vdW-DF2": "325 to 400 °C", "r²SCAN+rVV10": "175 and 400 °C", "optB88-vdW": "175 and 325 to 400 °C", "RPBE": "300 to 400 °C"}}}